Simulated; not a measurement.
{"formula": "LaCoZnGa2", "space_group": "P4/mmm", "property": "plasma frequency and Fermi velocity", "method": {"name": "r²SCAN", "program": "The DFT code and BoltzTraP2 26.3.1", "known_error": "In our tests on 28 metals, its plasma frequencies missed the measured ones by 13% in the median and were mostly too high, most of all in the magnets Fe and FeSn, at 1.7 and 2.6 times the measured."}, "notes": ["BoltzTraP2 interpolated the bands from 256 irreducible k-points. The sums over the Fermi surface are at 300 K, without spin–orbit coupling. The plasma frequency is Drude's, unscreened. All electrons are taken to have one mean free path λ, which isn't calculated. Correlations that make electrons heavier are left out.", "These are the figures of the magnetic order that is given, and can change much with that order.", "The remaining notes are on the crystal's structure and ground state.", "r²SCAN puts the magnetic metals Cr, Fe and Co too low in energy beside many of their compounds, so one that has been made can seem unstable, most of all where that element is among its competing phases."], "caution": "Some of these results are doubtful; see the notes after them.", "values": {"plasma_frequency_eV": 1.45, "rms_fermi_velocity_1e5_m_per_s": 3.11, "resistivity_times_mean_free_path_1e-16_ohm_m2": 83.7, "lowest_plasma_frequency_eV": 1.09, "highest_plasma_frequency_eV": 1.6, "resistivity_times_mean_free_path_along_best_axis_1e-16_ohm_m2": 67.3, "resistivity_times_mean_free_path_along_worst_axis_1e-16_ohm_m2": 163}, "structure": {"cell": {"a": 4.554, "c": 4.626}, "sites": [["La", "1a", 0, 0, 0], ["Co", "1d", 0.5, 0.5, 0.5], ["Zn", "1c", 0.5, 0.5, 0], ["Ga", "2e", 0, 0.5, 0.5]], "relaxed_in": "r²SCAN", "starting_structure": "a calculated one from the Alexandria database"}, "ground_state": {"method": "r²SCAN", "program": "dft", "energy_above_hull_meV_per_atom": 127, "magnetic_order": "antiferromagnetic"}, "notes_on_the_results": {"notes": ["The plasma frequency is 1.60 eV in the ab plane and 1.09 along c, with a root mean square of 1.45. On their own k-mesh, these sums have 0.16 states per eV and atom at the Fermi level.", "The resistivity times λ is 67.3 × 10⁻¹⁶ Ω m² in the ab plane and 163 along c, with a harmonic mean of 83.7.", "In this method it has few carriers, whose number rests on a slight overlap of the bands, so these figures are only rough.", "The remaining notes are on the crystal's structure and ground state.", "Only some starts reach its moments, and DFT often gives such a metal moments that the real one lacks, so this one's may not be real."]}, "run_times": {"this_property": ["r²SCAN single point with band energies, 5 runs (10 atoms, 486 k-points, spin-polarised): from 15 s (bands at 50 k-points) to 50 s (bands at 320 k-points) on 16 vCPUs (AMD EPYC), summing to 2.4 min.", "BoltzTraP2, band interpolation and Boltzmann transport, 3 runs (10 atoms, 10 bands): from 4 s (50 irreducible k-points) to 5 s (256 irreducible k-points) on 4 vCPUs (AMD EPYC), summing to 14 s.", "Together these used 40 vCPU-minutes."]}}